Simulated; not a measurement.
{"formula": "Ba2Rh2SnSi", "space_group": "P4mm", "property": "orbital make-up of the electronic states", "method": {"name": "r²SCAN+rVV10, with Löwdin's projections of the states", "program": "our DFT code", "known_error": "In our tests on 61 crystals, our DFT code and VASP agreed within 0.05 eV on a centre and 1 point on a share nine times in ten, but another choice of orbitals often changes a share by 10 to 60% of itself, and typically moves a centre by 0.1 eV, or by 0.3 for an early metal's d and 0.7 for a metal's p."}, "notes": ["Our DFT code projects the states on free atoms' orbitals, made orthogonal by Löwdin's method, and our own script averages over energy, so counts and shares are approximate.", "A shell's centre is the mean energy of the middle 80% of its filled states, over all its element's atoms, and its marks are the means around their 10% and 90% points. Its count includes its share of the bonds, so a formally empty shell has one too.", "Energies are from the Fermi level, and states are counted down to −12 eV, or −17 for Ba 5p, Sn 5s, Sn 5p and Si 3p. A shell may have gaps between its marks, so its centre is a mean and needn't be a level. Weight in a distant band can pull a mark far out, and the centre too.", "Densities of states are of both spins, and are converged to about 5%, except beside narrow peaks and in dips. Those at the Fermi level are averaged over about 0.1 eV, so beside a steep edge they take in its tail.", "The rest of the states lies in shells that aren't named, such as most elements' outer s, or in no orbital, as between the atoms. Most metals' empty p shells aren't projected on, so their neighbours' counts and shares take in part of that weight.", "The empty d shell of Ba is projected on for the shares, and not for the counts.", "The d shell of Ba is wide enough to take in part of the neighbours' states, so its weight at the Fermi level can be too high.", "These states are calculated without spin–orbit coupling, which would split Ba 5p and Sn 5p.", "The remaining notes are on the crystal's structure and ground state.", "r²SCAN+rVV10 can give a metal moments that are too large, or that the real one lacks, and can choose the wrong order."], "caution": "The crystal's structure or ground state is in some doubt; see the notes after the results.", "values": {"filled_shells": {"Ba 5p": {"electrons_per_atom": 6.0, "centre_eV": -14.14, "lower_mark_eV": -14.5, "upper_mark_eV": -13.9}, "Rh 4d": {"electrons_per_atom": 8.5, "centre_eV": -2.82, "lower_mark_eV": -4.7, "upper_mark_eV": -1.4}, "Sn 5s": {"electrons_per_atom": 1.6, "centre_eV": -7.58, "lower_mark_eV": -8.6, "upper_mark_eV": -3.2}, "Sn 5p": {"electrons_per_atom": 3.2, "centre_eV": -2.6, "lower_mark_eV": -5.2, "upper_mark_eV": -0.6}, "Si 3p": {"electrons_per_atom": 3.0, "centre_eV": -3.06, "lower_mark_eV": -5.1, "upper_mark_eV": -0.7}}, "states_at_the_fermi_level_per_eV_per_atom": 0.39, "mean_states_per_eV_per_atom_in_ranges_from_the_fermi_level": {"−1.5 to 0 eV": 0.56, "−0.3 to 0 eV": 0.41, "0 to 0.3 eV": 0.5, "0 to 1.5 eV": 0.75}, "shares_at_the_fermi_level_percent": {"Ba 5d": 51, "Rh 4d": 19, "Sn 5p": 10, "Si 3p": 8, "Sn 5s": 1, "the rest": 12}, "states_at_the_fermi_level_per_eV_per_atom_of_its_element": {"Ba 5d": 0.6, "Rh 4d": 0.23, "Sn 5s": 0.012, "Sn 5p": 0.23, "Si 3p": 0.18}}, "structure": {"cell": {"a": 4.241, "c": 9.832}, "sites": [["Ba", "1a", 0, 0, 0], ["Ba", "1b", 0.5, 0.5, 0.4], ["Rh", "2c", 0.5, 0, 0.7249], ["Sn", "1a", 0, 0, 0.5678], ["Si", "1b", 0.5, 0.5, 0.8297]], "relaxed_in": "r²SCAN+rVV10", "starting_structure": "a calculated one from the Open Quantum Materials Database"}, "ground_state": {"method": "r²SCAN+rVV10", "program": "our DFT code", "energy_above_hull_meV_per_atom": 78, "magnetic_order": "ferromagnetic", "kind_of_order_is_decided_in_this_method": false}, "notes_on_the_results": {"notes": ["Within 1.5 eV of the Fermi level the density of states, per eV and atom and averaged over about 0.1 eV, is highest (1.02) at +1.25 eV. Within 1.5 eV of the Fermi level it is lowest (0.38) at −0.10 eV.", "The remaining notes are on the crystal's structure and ground state.", "The magnetic order is undecided, since a rougher run with opposed spins, which are slight within the atomic spheres, ended near or below parallel spins and wasn't followed up."]}, "run_times": {"this_property": ["Our DFT code, r²SCAN+rVV10 single point with density of states, 2 runs (6 atoms, 324 k-points, 1,792-point k-mesh for the density of states, spin-polarised): 53 to 65 s each on 16 vCPUs (AMD EPYC).", "Of these, the runs added for the analysis of the shells (methods run: r²SCAN+rVV10) used 14 vCPU-minutes.", "Of these, the runs added for the analysis of the Fermi level (methods run: r²SCAN+rVV10) used 17 vCPU-minutes.", "A calculation may also rest on runs that weren't added for it."]}}